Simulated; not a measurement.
{"formula": "La2MgZnTe5", "space_group": "Cmc2_1", "property": "point defect", "of": {"defect": "Al on Mg's site"}, "method": {"name": "DD-RSH-CAM supercell at one k-point, with the atoms held where r²SCAN+rVV10 left them after a search in PBEsol, and corrected for its size", "program": "VASP 6.6.1, with our DFT code for the band gap and the permittivities, and pydefect 0.10.1 for the correction", "known_error": "Seventeen donors' levels were 0.19 eV from measured ones on average, but the six deeper than 0.1 eV were 0.4 off and the worst 1.7."}, "notes": ["Charges from +1 to −1 were calculated, in a supercell of 54 atoms whose images lie 11.5 Å apart. There, at one mean-value k-point, away from Γ, VASP relaxed eleven defect structures with PBEsol, and then, with r²SCAN+rVV10, the best at each charge that the defect held. A relaxation stops, often at its first step in the second functional, once it is predicted to gain under 4 meV more in the first or 8 meV in the second, and that gain is counted. One that runs out of steps may have up to 50 meV left. The size correction (after Kumagai and Oba) uses a static permittivity of 19 to 20 by axis.", "Only the nearest neighbours are listed, so longer bonds may be left out.", "The remaining notes are on the crystal's structure and ground state.", "Without spin–orbit coupling, a narrow gap in r²SCAN+rVV10 of a compound of Sb, Te, Hg or Tl can be too wide as well as too narrow.", "With spin–orbit coupling a gap in r²SCAN+rVV10 is usually too narrow, so it needn't be nearer the real one than the gap without."], "caution": "Some of these results are doubtful; see the notes after them.", "values": {"host_band_gap_eV": 1.41, "stable_charges": [1, 0], "further_charges_may_be_stable": true, "transition_levels": [{"charges": "+1/0", "above_valence_band_eV": null, "below_conduction_band_eV": null}]}, "structure": {"cell": {"a": 4.366, "b": 19.011, "c": 12.95}, "sites": [["La", "4a", 0, 0.1132, 0], ["La", "4a", 0, 0.1307, 0.3839], ["Mg", "4a", 0, 0.2025, 0.6738], ["Zn", "4a", 0, 0.4367, 0.2318], ["Te", "4a", 0, 0.0468, 0.6246], ["Te", "4a", 0, 0.2861, 0.0231], ["Te", "4a", 0, 0.3103, 0.3335], ["Te", "4a", 0, 0.3544, 0.688], ["Te", "4a", 0, 0.4977, 0.9078]], "relaxed_in": "r²SCAN+rVV10", "starting_structure": "a calculated one from the Alexandria database"}, "ground_state": {"method": "r²SCAN+rVV10", "program": "our DFT code", "energy_above_hull_meV_per_atom": 21, "magnetic_order": "none"}, "notes_on_the_results": {"notes": ["VASP then ran DD-RSH-CAM on three of the defect's structures and on the perfect cell, with the atoms held. Those are the states that were stable in r²SCAN or might become so, and the hybrid hasn't tested any other charge. The valence-band top is the perfect cell's highest level, moved by r²SCAN's step from its k-point to the true top, and the gap of 1.4 eV is DD-RSH-CAM's by our DFT code. These values leave out spin–orbit coupling, which narrows the ground state's gap by 0.20 eV. DD-RSH-CAM's share of exact exchange falls from 100% at short range to 10% at long range, which is the inverse of the crystal's electronic permittivity, and is half way between at 0.4 Å.", "A carrier that is widely spread in r²SCAN isn't shown to be localised in the hybrid. In so small a cell its exchange with itself and the size correction then make its level too deep, so that isn't settled.", "As the Fermi level rises through the gap, the defect's charge goes from +1 to 0. (+1/0) isn't settled, and came out 1.19 eV above the valence-band top and 0.22 eV below the conduction-band bottom. No negative state was found to be stable in the gap (though the crossing (0/−1) lies only 0.06 eV inside the conduction band).", "Counting from the valence-band top, the study from r²SCAN+rVV10's energies, in HSE06's gap of 1.4 eV, has (+1/0) at 1.27 eV. That puts (+1/0) 0.10 eV below HSE06's conduction-band bottom.", "At a charge of +1, it has 6 Te at 2.75 to 2.94 Å and 2 Zn at 3.56 Å, where Mg had 6 Te at 2.89 to 3.03 Å and 2 Zn at 3.51 Å. At a charge of 0, with one unpaired electron and 34% of the atoms' spin on one Al, it has 6 Te at 2.83 to 3.03 Å and 2 Zn at 3.55 Å, where Mg had 6 Te at 2.89 to 3.03 Å and 2 Zn at 3.51 Å.", "Much of the conduction-band bottom lies on La, whose 4f levels r²SCAN+rVV10 misplaces, so the defect's levels are less sure than usual. At a charge of −1 the extra electrons spread widely from each of the search's usual starting structures that settled in PBEsol, whose conduction band lies too low. So four distorted starting structures were relaxed again at a k-point where that band lies 0.11 eV higher. None gave a settled structure with those electrons localised in the gap. A DX centre isn't ruled out."]}, "run_times": {"this_property": ["Our DFT code, r²SCAN DFPT permittivity and Born charges with their ground state (18 atoms, 81 k-points, further k-points of its own for the field's response): 6.6 min on 16 vCPUs (Intel Xeon).", "Our DFT code, RPA@r²SCAN dielectric matrix at one q-point with its ground state (18 atoms, 3 k-points, 2,242 empty bands, 100 eV screening cutoff): 4.3 min on 16 vCPUs (Intel Xeon).", "Our DFT code, DD-RSH-CAM single point (18 atoms, 48 k-points): 11 min on 32 vCPUs (Intel Xeon).", "Our DFT code, DD-RSH-CAM's screened stand-in single point with band energies (18 atoms, 48 k-points, bands at 1 k-point): 13 min on 32 vCPUs (Intel Xeon).", "Our DFT code, r²SCAN single point, 2 runs (18 atoms): 21 s (20 k-points) and 51 s (80 k-points) on 4 vCPUs (AMD EPYC).", "Our DFT code, r²SCAN single point with band energies (18 atoms, 20 k-points, bands at 48 k-points): 22 s on 16 vCPUs (AMD EPYC).", "Our DFT code, r²SCAN single point with band energies, 2 runs (18 atoms): 28 s (60 k-points, bands at 4 k-points) and 34 s (20 k-points, bands at 16 k-points) on 4 vCPUs (AMD EPYC).", "Our DFT code, HSE06 single point with band energies (18 atoms, 48 k-points, bands at 1 k-point): 13 min on 32 vCPUs (AMD EPYC).", "Our DFT code, r²SCAN DFPT Γ-point phonons, permittivity and Born charges with their ground state (18 atoms, 81 k-points, further k-points of its own for the field's response): 5.0 min on 16 vCPUs (AMD EPYC).", "pydefect, finite-size charge corrections, 12 runs: 2 to 3 s each on 4 vCPUs, summing to 28 s.", "Its runs, timed or not, include those on the perfect crystal, and the semilocal search for the defect's structures."]}}